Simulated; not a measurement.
{"formula": "Na2AgMgBr5", "space_group": "Cmc2_1", "property": "effective masses", "method": {"name": "r²SCAN+rVV10 without spin–orbit coupling or phonons, as the bare bands' conductivity masses, averaged over each edge's carriers at 300 K", "program": "The DFT code and BoltzTraP2 26.3.1", "known_error": "We have no test on bands as narrow as its holes', whose masses depend strongly on the functional, and whose real carriers often hop as small polarons, while in our tests the electrons' masses of 12 semiconductors were 8% off HSE06's."}, "notes": ["A carrier's mass is the harmonic mean over directions.", "The distance to the next band is the least at one k-point, among the states within 0.1 eV of the edge.", "The remaining notes are on the crystal's structure and ground state.", "r²SCAN+rVV10 puts Cu's and Ag's filled d levels too high, so such a compound's gap is typically 1 to 2 eV too narrow, and can close."], "caution": "The crystal's structure or ground state is in some doubt; see the notes after the results.", "values": {"electron_mass_mₑ": 0.33, "electron_masses_by_direction_mₑ": {"along c": 0.31, "along a": 0.33, "along b": 0.34}, "electron_density_of_states_mass_mₑ": 0.32, "effective_density_of_conduction_states_at_300_K_per_cm3": 4.6e+18, "conduction_bottom_at": "Γ", "distance_to_the_next_conduction_band_eV": 1.03, "hole_mass_mₑ": 3.3, "hole_masses_by_direction_mₑ": {"along c": 1.9, "along a": 3.7, "along b": 8.8}, "hole_density_of_states_mass_mₑ": 4.6, "effective_density_of_valence_states_at_300_K_per_cm3": 2.5e+20, "valence_top_at": "Γ", "distance_to_the_next_valence_band_eV": 0.03}, "structure": {"cell": {"a": 3.972, "b": 17.363, "c": 13.83}, "sites": [["Na", "4a", 0, 0.077, 0], ["Na", "4a", 0, 0.1241, 0.3386], ["Ag", "4a", 0, 0.441, 0.2082], ["Mg", "4a", 0, 0.2382, 0.6126], ["Br", "4a", 0, 0.0875, 0.5801], ["Br", "4a", 0, 0.2475, 0.9789], ["Br", "4a", 0, 0.2774, 0.2443], ["Br", "4a", 0, 0.3874, 0.6488], ["Br", "4a", 0, 0.4999, 0.3801]], "relaxed_in": "r²SCAN+rVV10", "starting_structure": "a calculated one from the Alexandria database"}, "ground_state": {"method": "r²SCAN+rVV10", "program": "dft", "energy_above_hull_meV_per_atom": 50, "magnetic_order": "none"}, "notes_on_the_results": {"notes": ["The remaining notes are on the crystal's structure and ground state.", "The crystal's relaxation moved far from the starting structure."]}, "run_times": {"this_property": ["r²SCAN+rVV10 single point with band energies, 6 runs (18 atoms, 20 k-points): from 13 s (bands at 34 k-points) to 88 s (bands at 244 k-points) on 16 vCPUs (Intel Xeon), summing to 5.5 min.", "BoltzTraP2, band interpolation and Boltzmann transport (18 atoms, 5 bands, 574 irreducible k-points): 19 s on 4 vCPUs (AMD EPYC).", "Together these used 90 vCPU-minutes."]}}